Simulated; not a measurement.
{"formula": "K2CaCu3F12", "space_group": "C2/m", "property": "relaxed structure and formation energy", "method": {"name": "r²SCAN", "program": "dft", "known_error": "On oxides and halides in our tests, it missed measured formation enthalpies by 0.07 eV per atom and volumes by 1% on average. Its competing phases and elements may have used any of our builds. Put on one zero, their energies agreed within 0.13 meV per atom in nine of ten, but about one magnetic run in fifty ended in another state."}, "notes": ["A learned potential took the relaxation's first steps, and DFT finished it. No distortion of lower symmetry was looked for, except any that an order of spins or orbitals brings, so the crystal may be unstable against one.", "The hull is built from a list of measured and predicted phases of these elements, in the same method. Most of those were relaxed by a learned potential and then loosely by DFT, which in a few left the potential's cell as it was.", "In our tests the cohesive energies of 22 transition metals missed by 0.4 eV per atom on average, and a compound carries its elements' errors in proportion.", "The states at the Fermi level are averaged over about 0.1 eV.", "A label such as Cu1 counts that element's sites, in the structure's order.", "The formation energy is relative to bcc K, fcc Ca, fcc Cu and F₂ molecules.", "Our list of phases has no other structure of this formula, so none was compared.", "Without a U, r²SCAN can turn an insulating oxide or halide with moments into a metal.", "r²SCAN can give a metal moments that are too large, or that the real one lacks, and can choose the wrong order."], "caution": "Some of these results are doubtful; see the notes after them.", "structure": {"cell": {"a": 11.814, "b": 7.428, "c": 6.94, "beta": 122.31}, "sites": [["K", "4i", 0.3834, 0, 0.6247], ["Ca", "2a", 0, 0, 0], ["Cu", "2c", 0, 0, 0.5], ["Cu", "4e", 0.25, 0.25, 0], ["F", "4i", 0.119, 0, 0.4021], ["F", "4i", 0.2988, 0, 0.0952], ["F", "8j", 0.0924, 0.1883, 0.7177], ["F", "8j", 0.1442, 0.244, 0.1269]], "relaxed_in": "r²SCAN", "before_relaxation": {"source": "a calculated one from the Alexandria database", "space_group": "R-3m", "cell": {"a": 7.458, "c": 16.962}, "sites": [["K", "6c", 0, 0, 0.3771], ["Ca", "3a", 0, 0, 0], ["Cu", "9d", 0.5, 0, 0.5], ["F", "18h", 0.1274, 0.8726, 0.1622], ["F", "18h", 0.1664, 0.8336, 0.9459]]}}, "values": {"formation_energy_eV_per_atom": -2.473, "energy_above_hull_meV_per_atom": 18, "cohesive_energy_eV_per_atom": 3.92, "band_gap_eV": 0.0, "states_at_fermi_level_per_eV_per_atom": 0.22, "unenhanced_sommerfeld_coefficient_mJ_per_K2_per_mol_of_atoms": 0.51, "density_g_per_cm3": 3.46, "volume_Å3_per_atom": 14.3, "magnetic_order": "ferrimagnetic", "kind_of_order_is_decided_in_this_method": false, "net_moment_μB_per_formula_unit": 1.41, "dimensions_of_bonding": 3, "is_polar": false, "nearest_neighbours_Å": {"Cu–F": 1.86, "Ca–F": 2.31, "K–F": 2.64}, "neighbours": {"K": "9 F (3 at 2.64 to 2.70 and 6 at 3.17 to 3.44 Å) [2 more F at 3.57 Å]", "Ca": "6 F (4 at 2.31 and 2 at 2.36 Å) [4 more F at 3.05 Å]", "Cu1 and Cu2": "6 F at 1.86 to 1.95 Å [CuF₆ octahedron, angles 86 to 94°]", "F1 and F4": "1 Cu at 1.86 to 1.88 Å, 1 Ca at 2.31 to 2.36 Å and 1 K at 2.64 to 2.70 Å", "F2 and F3": "2 Cu at 1.90 to 1.95 Å (144 to 145° apart) and 2 K at 3.17 to 3.44 Å"}, "shortest_distances_of_other_pairs_Å": {"Ca–Cu": 3.47, "Cu–Cu": 3.64, "K–K": 3.96}, "lowest_mixture_of_other_formulas": [{"formula": "K3Cu5F15", "space_group": "P4/mbm", "share_of_atoms": 0.426, "formation_energy_eV_per_atom": -2.174, "structure_is_by_analogy": true}, {"formula": "KCuF4", "space_group": "Cmcm", "share_of_atoms": 0.333, "formation_energy_eV_per_atom": -2.201, "structure_is_from": "our own calculations"}, {"formula": "CaF2", "space_group": "Fm-3m", "share_of_atoms": 0.167, "formation_energy_eV_per_atom": -4.245, "structure_is_from": "the Materials Project"}, {"formula": "CuF3", "space_group": "R-3c", "share_of_atoms": 0.074, "formation_energy_eV_per_atom": -1.662, "structure_is_from": "our own calculations"}], "energy_above_that_mixture_meV_per_atom": 18}, "notes_on_the_results": {"notes": ["The crystal's relaxation began in space group R-3m with 18 atoms in the primitive cell, and didn't keep that symmetry.", "Through its 6 F, Ca shares corners with 6 Cu. Through its 6 F, each Cu shares corners with 2 Ca and 4 Cu (Cu–F–Cu 144 to 145°). That count leaves out K.", "The magnetic order is undecided, since the lowest states are too close to rank with confidence.", "A non-collinear magnetic order, of which none was calculated, is likely to be lower.", "Its Fermi level lies about 0.5 eV above a gap of about 0.4 eV, with 1 electron between them for every 18 atoms."]}, "run_times": {"relaxation_and_ground_state": ["The learned potential PET-MAD, first guess at the structure, which DFT may not use (18 atoms): 18 s on 4 vCPUs (Intel Xeon).", "r²SCAN single point, 4 runs (18 atoms): from 16 s (5×5×5 k-mesh, light settings) to 28 s (128 k-points, spin-polarised, light settings) on 4 vCPUs (Intel Xeon), summing to 92 s.", "r²SCAN single point, 10 runs (spin-polarised): from 11 s (18 atoms, 5×5×5 k-mesh, light settings) to 82 s (36 atoms, 242 k-points) on 16 vCPUs (Intel Xeon), summing to 6.2 min.", "r²SCAN relaxation, 3 runs (spin-polarised): from 31 s (18 atoms, 175 k-points, 6 steps) to 1.7 min (36 atoms, 108 k-points, 7 steps) on 16 vCPUs (Intel Xeon), summing to 3.1 min.", "r²SCAN single point with band energies, 3 runs (18 atoms, 484 k-points, spin-polarised): from 39 s (bands at 15 k-points) to 72 s (bands at 258 k-points) on 16 vCPUs, summing to 3.0 min.", "Together these used 3.4 vCPU-hours."]}}